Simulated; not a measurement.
{"formula": "HfTiO4", "space_group": "I4_1md", "property": "band gap under pressure", "method": {"name": "r²SCAN, from cells of slightly less and more volume with the shape and atoms relaxed, at 0 K", "program": "dft", "known_error": "In our tests of r²SCAN on nine mostly stiff crystals without moments, the gap's dE/d ln V was on average 1.0 eV from the measured one and its dE/dP 7 meV per GPa, though a soft crystal's error per GPa can be many times that."}, "notes": ["The slopes leave out spin–orbit coupling, which can change them.", "The remaining notes are on the crystal's structure and ground state.", "The gap in r²SCAN is typically 20 to 30% too narrow, by our tests."], "values": {"gap_slope_with_pressure_meV_per_GPa": 10.5, "gap_slope_with_log_volume_eV": -2.32, "least_direct_gap_slope_with_log_volume_eV": -2.63, "hydrostatic_bulk_modulus_GPa": 222}, "measured": ["Measured on HfTiO4 (columbite-type (alpha-PbO2), disordered cations, Pbcn): bulk modulus 147 GPa (ceramic, 300 K, high-pressure x-ray diffraction)."], "structure": {"cell": {"a": 6.678, "c": 6.177}, "sites": [["Hf", "4a", 0, 0, 0], ["Ti", "4a", 0, 0, 0.4995], ["O", "8b", 0, 0.1923, 0.2641], ["O", "8b", 0, 0.1966, 0.7374]], "relaxed_in": "r²SCAN", "starting_structure": "a calculated one from the Alexandria database"}, "ground_state": {"method": "r²SCAN", "program": "dft", "energy_above_hull_meV_per_atom": 50, "band_gap_eV": 2.78, "band_gap_with_spin_orbit_eV": 2.77, "magnetic_order": "none"}, "notes_on_the_results": {"notes": ["With 2% less and more volume (steps of 0.02 in ln V), and the shape and atoms relaxed, the pressure changes by +4.65 and −4.21 GPa, which is a bulk modulus of 222 GPa. Each 1% of volume changes a by 0.41% and c by 0.19%.", "The r²SCAN gap changes by +49 meV when squeezed and by −44 meV when stretched, so dE/d ln V is −2.32 eV and dE/dP is 10.5 meV per GPa.", "The least direct gap changes by +55 meV when squeezed and by −50 meV when stretched, so its dE/d ln V is −2.63 eV and its dE/dP is 11.9 meV per GPa.", "The remaining notes are on the crystal's structure and ground state.", "Another structure of this formula, one from the Materials Project in space group P1, lies 21 meV per atom below the crystal."]}, "run_times": {"this_property": ["r²SCAN relaxation in a fixed cell, 5 runs (12 atoms, 256 k-points): from 10 s (2 steps) to 18 s (6 steps) on 16 vCPUs (AMD EPYC), summing to 72 s.", "r²SCAN single point with band energies, 3 runs (12 atoms, 4×4×4 k-mesh, bands at 39 k-points): 13 to 15 s each on 4 vCPUs (AMD EPYC), summing to 41 s.", "Together these used 22 vCPU-minutes."]}}